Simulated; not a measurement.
{"formula": "Ge4SeS3", "space_group": "P-1", "property": "a dopant's or impurity's charge states, levels and formation energy", "of": {"defect": "Co on Ge's site", "site": ["Ge", "2i", 0.3783, 0.2491, 0.8775]}, "series": ["Guests on Ge's site in Ge4SeS3 (P-1)", "Co on Ge's site in different crystals"], "results": {"r²SCAN+rVV10": {"method": {"name": "r²SCAN+rVV10 supercell at one k-point, searched from several starting structures in PBEsol, corrected for its size, and set against HSE06's band edges, with the energies of the states that are stable or nearly so from a larger supercell of 144 atoms at four k-points", "program": "VASP 6.6.1 for the supercells and the alignment of the band edges, and our DFT code for the host's permittivities, gap in HSE06 and competing phases, with our own scripts for the search, the relaxations and the size correction", "known_error": "As it's run here, against 45 measured levels of 3d metals on a site (19 in Si or Ge), this method was 0.21 eV off on average, or 17% of the gap (101% at worst), and mostly too high, where guessing mid-gap is 24% off. Any that it didn't find in the gap (8) count as at its edge. That missed our pass mark, since it often mistook the change from one guest to another. As it's run here, 30 levels of 3d metals were 0.19 eV from measured ones on average, or 22% of their mean depth, and mostly too high. Any that it didn't find in the gap (1) count as at its edge. The tests of the method as it's run here weren't blind: the calculation, and our rules for which values count, were refined after results on those cases had been seen, though nothing was fitted to them. With earlier builds and no larger supercell, a blind test passed our mark on 28 levels of Ti to Cu, nearly all in tetrahedral semiconductors, whose depths were 0.18 eV from measured ones on average (21% of the mean depth), though both in gaps of over 3.5 eV were 0.8 eV too high. Formation energies were checked only for 8 interstitial 3d metals in Si, and were 0.43 eV (16%) from measured ones on average, and mostly too low.", "formation_energies": "They are VASP's, all shifted by under 0.01 eV, which is our DFT code's difference from it on single points at a charge of −1, each with its own elements. That is because VASP's PAW files here are lighter."}, "values": {"host_band_gap_in_HSE06_eV": 1.62, "stable_charges": [0, -1, -2], "transition_levels": [{"charges": "0/-1", "above_valence_band_eV": 0.7, "below_conduction_band_eV": 0.92}, {"charges": "-1/-2", "above_valence_band_eV": 1.46, "below_conduction_band_eV": 0.15}], "formation_energy_with_fermi_level_at_valence_band_top_eV": {"+1": 1.89, "0": 1.43, "-1": 2.13, "-2": 3.6, "-3": 5.22}, "formation_energy_with_fermi_level_in_mid_gap_eV": 1.32, "growth_for_these_energies": {"favours_the_defect": "most", "chemical_potentials_from_elements_at_0_K_eV": {"Co": -0.9, "Ge": 0.0}, "in_equilibrium_with": ["the phases into which the crystal would decompose, in its place", "elemental Ge", "solid GeS₂ from the Materials Project", "solid Co₂Ge₃S₃ from the Materials Project"]}, "unpaired_electrons": {"0": 3, "-1": 2, "-2": null}, "capture_of_a_carrier": {"check_of_the_relaxation_energy": {"method": "r²SCAN+rVV10 in VASP, on its own structures, corrected for each cell's size", "in_the_first_supercell_at_one_k_point_eV": 0.18, "in_144_atoms_with_four_k_points_eV": 0.14}, "charge_before": 0, "captures": "electron", "zero_phonon_line_eV": 0.92, "relaxation_energy_eV": 0.18, "mean_phonon_energy_meV": 23, "huang_rhys_factor": 7.8, "classical_barrier_to_nonradiative_capture_eV": 0.76, "emission_peak_if_radiative_eV": 0.74, "emission_width_at_300_K_eV": 0.23}}, "bader_charges": {"method": "Bader's partition of r²SCAN+rVV10's density in our DFT code, on VASP's structures and spins, in units of e. They are usually much smaller than formal charges.", "by_the_cell's_charge": {"0": {"guest": 0.89, "atom_that_it_replaces": 0.86, "nearest_neighbours": [{"element": "S", "count": 3, "mean_charge": -0.87, "in_the_perfect_crystal": -0.86}]}, "−1": {"guest": 0.63, "atom_that_it_replaces": 0.86, "nearest_neighbours": [{"element": "S", "count": 3, "mean_charge": -0.91, "in_the_perfect_crystal": -0.86}]}, "−2": {"guest": 0.47, "atom_that_it_replaces": 0.86, "nearest_neighbours": [{"element": "Ge", "count": 2, "mean_charge": 0.65, "in_the_perfect_crystal": 0.83}, {"element": "S", "count": 3, "mean_charge": -0.9, "in_the_perfect_crystal": -0.86}]}}}, "second_code": {"method": "Our DFT code repeated the stable states in r²SCAN+rVV10 as single points on VASP's structures and spins, with its own PAW files and its own energies of the elements. It then searched each for a lower electronic state, with the spin free and the atoms held. The structures, the band edges, any change in a larger supercell and any hydrogen-like estimate are taken from the first calculation, so those aren't checked.", "levels_above_valence_band": {"(0/−1)": {"VASP_eV": 0.7, "dft_eV": 0.72, "difference_as_percent_of_the_gap": 1.2}, "(−1/−2)": {"VASP_eV": 1.46, "dft_eV": 1.5, "difference_as_percent_of_the_gap": 2.0}}, "formation_energy_from_the_elements_in_mid_gap": {"VASP_eV": 0.42, "dft_eV": 0.42, "difference_as_percent": -0.5}, "search_by_charge": {"0": "It found no state more than 0.05 eV lower.", "−1": "It found no state more than 0.05 eV lower.", "−2": "It found no state more than 0.05 eV lower."}}}, "HSE06": {"method": {"name": "HSE06 supercell at one k-point, with the atoms relaxed from where r²SCAN+rVV10 left them after a search in PBEsol, and also from where the other hybrid did, and corrected for its size, with r²SCAN+rVV10's changes of energy in a larger supercell of 144 atoms at four k-points", "program": "Our DFT code, after the semilocal runs in VASP 6.6.1, with our own scripts for the search, the relaxations and the size correction", "known_error": "As it's run here, against 45 measured levels of 3d metals on a site (19 in Si or Ge), this method was 0.18 eV off on average, or 16% of the gap (101% at worst), where guessing mid-gap is 24% off. Any that it didn't find in the gap (7) count as at its edge. That missed our pass mark, since it often mistook the change from one guest to another. As it's run here, 30 levels of 3d metals were 0.18 eV from measured ones on average, or 21% of their mean depth. Any that it didn't find in the gap (5) count as at its edge. The tests of the method as it's run here weren't blind: the calculation, and our rules for which values count, were refined after results on those cases had been seen, though nothing was fitted to them."}, "values": {"host_band_gap_eV": 1.64, "stable_charges": [0, -1], "transition_levels": [{"charges": "0/-1", "above_valence_band_eV": 0.95, "below_conduction_band_eV": 0.69}], "capture_of_a_carrier": {"check_of_the_relaxation_energy": {"method": "r²SCAN+rVV10 in VASP, on its own structures, corrected for each cell's size", "in_the_first_supercell_at_one_k_point_eV": 0.36, "in_144_atoms_with_four_k_points_eV": 0.16, "note": "If the defect's level is nearly degenerate, those four can hide a real Jahn–Teller distortion, and that cell's value may itself be too low."}, "doubt": "In r²SCAN+rVV10 a larger supercell with four k-points makes the relaxation energy 56% lower. If the defect's level is nearly degenerate, those four can hide a real Jahn–Teller distortion, and that cell's value may itself be too low. Neither cell's value is known to be right. This capture's own is the first cell's, so it and the distance, Huang–Rhys factor, barrier and emission that go with it can't be trusted. The zero-phonon line doesn't depend on it.", "charge_before": -1, "captures": "hole", "zero_phonon_line_eV": 0.95, "relaxation_energy_eV": 0.22, "mean_phonon_energy_meV": 25, "huang_rhys_factor": null, "classical_barrier_to_nonradiative_capture_eV": null, "emission_peak_if_radiative_eV": null, "emission_width_at_300_K_eV": null}}}, "DD-RSH-CAM": {"method": {"name": "DD-RSH-CAM supercell at one k-point, with the atoms relaxed from where r²SCAN+rVV10 left them after a search in PBEsol, and also from where the other hybrid did, and corrected for its size, with r²SCAN+rVV10's changes of energy in a larger supercell of 144 atoms at four k-points", "program": "Our DFT code, after the semilocal runs in VASP 6.6.1, with our own scripts for the search, the relaxations and the size correction", "known_error": "As it's run here, against 42 measured levels of 3d metals on a site (19 in Si or Ge), this method was 0.23 eV off on average, or 19% of the gap (89% at worst), where guessing mid-gap is 24% off. Any that it didn't find in the gap (7) count as at its edge. That missed our pass mark, since it often mistook the change from one guest to another. It gave no value for 3 more. As it's run here, 27 levels of 3d metals were 0.44 eV from measured ones on average, or 51% of their mean depth. We count that as a miss. Any that it didn't find in the gap (7) count as at its edge. It gave no value for 3 more, which may be the harder ones. The tests of the method as it's run here weren't blind: the calculation, and our rules for which values count, were refined after results on those cases had been seen, though nothing was fitted to them."}, "values": {"host_band_gap_eV": 1.57, "stable_charges": [0, -2], "transition_levels": [{"charges": "0/-2", "above_valence_band_eV": 1.47, "below_conduction_band_eV": 0.1}]}}}, "agreement": "The functionals r²SCAN+rVV10, HSE06 and DD-RSH-CAM agree that this defect can turn negative (an acceptor level), but not on its charges: in r²SCAN+rVV10 it is stable at a charge of 0, −1 and −2; in HSE06 at 0 and −1; in DD-RSH-CAM at 0 and −2. A level counts here however deep it is, and needn't dope the crystal. The one level that can be compared is (0/−1): r²SCAN+rVV10 and HSE06 put it 43% and 58% of the way up their gaps, and differ by 15% of the gap. These results aren't independent: the hybrids start from r²SCAN+rVV10's structures and spins, or from each other's, and try no other charge, and r²SCAN+rVV10 takes HSE06's band edges. At a charge of −2 the two hybrids ended in different structures. Each tried the other's only where its notes say so, and no value of r²SCAN+rVV10's comes from either. At a charge of −2 their spins differ, with a net moment of 1 μB in r²SCAN+rVV10, 3 μB in HSE06 and 3 μB in DD-RSH-CAM.", "formation_energy_from_the_elements_in_mid_gap": {"about": "The guest comes from its element at 0 K, and any atom that it replaces returns to its own, so no compound limits their chemical potentials. The Fermi level is in the middle of HSE06's gap, and each method has its own lowest charge there. The elements have r²SCAN's structures and magnetic orders in each method, but for weak moments and moves worth under 0.05 eV, and any change that r²SCAN found in a larger supercell is added in each. Unless it's noted otherwise, the r²SCAN and rev-vdW-DF2 values are VASP's, shifted by our DFT code's difference from it on single points in r²SCAN. The HSE06 value comes from the same code and supercells as its levels, with no dispersion forces. The rev-vdW-DF2 value comes from single points in VASP on r²SCAN's structures and spins, at each charge within 0.5 eV of the lowest in r²SCAN. HSE06's and rev-vdW-DF2's formation energies haven't been checked against measurements. The charge in mid-gap is −1 in r²SCAN+rVV10, 0 in HSE06, −1 in rev-vdW-DF2. HSE06's value rests on elemental Co, and a hybrid is poorly suited to a magnetic metal.", "r²SCAN+rVV10": {"program": "VASP, shifted towards our DFT code", "charge": -1, "energy_eV": 0.42}, "HSE06": {"program": "our DFT code", "charge": 0, "energy_eV": -0.51, "by_charge_with_fermi_level_at_valence_band_top_eV": {"0": -0.51, "−1": 0.44}}, "rev-vdW-DF2": {"program": "VASP, shifted towards our DFT code", "charge": -1, "energy_eV": 1.18}, "agreement": {"on_the_sign": "they disagree", "spread_eV": 1.69, "spread_as_percent_of_the_mean_size": 240}}, "explaining_quantities": {"about": "These are for the first supercell, and the charges that came out stable, except those whose energy is only an estimate. Each functional relaxes from the last one's structure, and stops once it's predicted to gain under 8 meV more (16 in r²SCAN, after its first step), so distances may be a few hundredths of an Å off its own minimum, or still the last one's. One k-point can split bonds that should be equal, by as much as 6% for a soft centre in a narrow gap, and so a splitting of that size doesn't show a real distortion. A guest's move off its site may be false too. Orbitals are Kohn–Sham ones at the supercell's one k-point, which misses the band edges, and count from that functional's own valence-band top with no correction for the cell's charge, so they aren't transition levels. The nearest atoms needn't all be bonded.", "host_band_edges_on_r²SCAN+rVV10's_structure_with_the_mean_potentials_aligned": {"r²SCAN+rVV10": {"valence_band_top_eV": 0.0, "conduction_band_bottom_eV": 1.24}, "HSE06": {"valence_band_top_eV": -0.19, "conduction_band_bottom_eV": 1.43}}, "host_static_permittivity_in_r²SCAN_principal_values": [16.8, 17.2, 20.9], "r²SCAN+rVV10": {"moments_and_shares": "within VASP's atomic spheres", "nearest_atoms_of_the_replaced_atom_Å": {"S": [2.44, 2.44, 2.45]}, "by_charge": {"0": {"nearest_atoms_Å": {"S": [2.21, 2.23, 2.23]}, "guest_off_its_site_Å": 0.57, "largest_move_of_a_host_atom_Å": 0.1, "the_cell's_moment_μB": 3, "moment_on_the_guest_μB": 2.35, "highest_filled_orbital": {"eV": -0.2, "percent_on_the_guest": 2}, "lowest_empty_orbital": {"eV": 0.66, "percent_on_the_guest": 85}}, "-1": {"nearest_atoms_Å": {"S": [2.23, 2.26, 2.27]}, "guest_off_its_site_Å": 0.65, "largest_move_of_a_host_atom_Å": 0.14, "the_cell's_moment_μB": 2, "moment_on_the_guest_μB": 1.85, "highest_filled_orbital": {"eV": 0.3, "percent_on_the_guest": 83}, "lowest_empty_orbital": {"eV": 1.37, "percent_on_the_guest": 3}}, "-2": {"is_settled": false, "nearest_atoms_Å": {"S": [2.23, 2.37, 2.46], "Ge": [2.44, 2.54]}, "guest_off_its_site_Å": 1.31, "largest_move_of_a_host_atom_Å": 0.61, "the_cell's_moment_μB": 1, "moment_on_the_guest_μB": 1.57, "highest_filled_orbital": {"eV": 0.55, "percent_on_the_guest": 32}, "lowest_empty_orbital": {"eV": 1.11, "percent_on_the_guest": 13}}}}, "HSE06": {"moments_and_shares": "Hirshfeld's and Voronoi's, in our DFT code", "nearest_atoms_of_the_replaced_atom_Å": {"S": [2.43, 2.44, 2.44]}, "by_charge": {"0": {"nearest_atoms_Å": {"S": [2.29, 2.29, 2.29]}, "guest_off_its_site_Å": 0.51, "largest_move_of_a_host_atom_Å": 0.12, "the_cell's_moment_μB": 3, "moment_on_the_guest_μB": 2.62, "highest_filled_orbital": {"eV": -0.23, "percent_on_the_guest": 0}, "lowest_empty_orbital": {"eV": 1.61, "percent_on_the_guest": 34}}, "-1": {"nearest_atoms_Å": {"S": [2.27, 2.3, 2.31]}, "guest_off_its_site_Å": 0.62, "largest_move_of_a_host_atom_Å": 0.15, "the_cell's_moment_μB": 2, "moment_on_the_guest_μB": 1.92, "highest_filled_orbital": {"eV": -0.09, "percent_on_the_guest": 65}, "lowest_empty_orbital": {"eV": 1.77, "percent_on_the_guest": 1}}}}, "DD-RSH-CAM": {"moments_and_shares": "Hirshfeld's and Voronoi's, in our DFT code", "nearest_atoms_of_the_replaced_atom_Å": {"S": [2.44, 2.44, 2.45]}, "by_charge": {"0": {"nearest_atoms_Å": {"S": [2.34, 2.34, 2.35]}, "guest_off_its_site_Å": 0.41, "largest_move_of_a_host_atom_Å": 0.14, "the_cell's_moment_μB": 3, "moment_on_the_guest_μB": 2.82, "highest_filled_orbital": {"eV": -0.22, "percent_on_the_guest": 0}, "lowest_empty_orbital": {"eV": 1.65, "percent_on_the_guest": 4}}, "-2": {"nearest_atoms_Å": {"S": [2.43, 2.43, 2.52], "Ge": [2.74, 2.78]}, "guest_off_its_site_Å": 0.99, "largest_move_of_a_host_atom_Å": 0.51, "the_cell's_moment_μB": 3, "moment_on_the_guest_μB": 2.8, "highest_filled_orbital": {"eV": 0.67, "percent_on_the_guest": 8}, "lowest_empty_orbital": {"eV": 1.7, "percent_on_the_guest": 2}}}}}, "structure": {"host": {"relaxed_in": "r²SCAN+rVV10", "relaxed_by": "our DFT code", "cell": {"a": 5.773, "b": 5.773, "c": 11.269, "alpha": 101.96, "beta": 101.63, "gamma": 101.46}, "sites": [["Ge", "2i", 0.1141, 0.2519, 0.1172], ["Ge", "2i", 0.2436, 0.6238, 0.6297], ["Ge", "2i", 0.2426, 0.8629, 0.371], ["Ge", "2i", 0.3783, 0.2491, 0.8775], ["Se", "2i", 0.299, 0.2985, 0.3499], ["S", "2i", 0.1939, 0.2135, 0.657], ["S", "2i", 0.2077, 0.6946, 0.1495], ["S", "2i", 0.2966, 0.8087, 0.8512]], "starting_structure": "an ordered model of a disordered alloy, made by putting other elements into a structure from the Materials Project or the Crystallography Open Database and relaxing it with the learned potential PET-OMat"}, "defect_in_r²SCAN+rVV10": {"supercell_vectors_Å": [[2.353, -11.303, 0.0], [-11.546, -0.059, -0.001], [-3.515, 2.827, -10.665]], "the_16_nearest_atoms_from_the_guest_by_charge_Å": {"0": [["S", -0.89, 0.72, -1.89], ["S", 2.11, 0.72, 0.11], ["S", -0.23, -2.22, 0.12], ["Ge", 2.57, 0.36, -2.25], ["Ge", 0.18, -2.61, -2.25], ["S", 0.99, -0.84, 3.25], ["Ge", -2.59, -2.58, 0.46], ["Ge", 2.01, 3.12, 0.46], ["S", -1.4, 3.5, 0.12], ["S", -3.71, 0.67, 0.08], ["Ge", -2.39, -0.39, 2.9], ["Ge", -0.11, 2.39, 2.97], ["Ge", -1.0, 3.1, -2.24], ["Ge", -3.23, 0.31, -2.27], ["Se", 2.69, -2.18, -2.05], ["Ge", 3.19, -2.55, 0.44]], "-1": [["S", -0.86, 0.69, -1.94], ["S", -0.15, -2.23, 0.34], ["S", 2.14, 0.69, 0.32], ["Ge", 0.22, -2.58, -1.98], ["Ge", 2.56, 0.35, -2.0], ["Ge", -2.49, -2.61, 0.6], ["S", 1.02, -0.86, 3.41], ["S", -3.61, 0.62, 0.2], ["S", -1.31, 3.44, 0.23], ["Ge", 2.05, 3.05, 0.59], ["Ge", -2.34, -0.44, 3.05], ["Ge", -0.97, 3.06, -2.17], ["Ge", -3.19, 0.3, -2.19], ["Ge", -0.02, 2.36, 3.13], ["Se", 2.75, -2.19, -1.88], ["Ge", 3.24, -2.58, 0.59]], "-2, not settled": [["S", 0.98, -0.99, 1.74], ["S", 1.84, 0.71, -1.33], ["Ge", -2.22, -0.28, 0.98], ["S", -0.45, -2.09, -1.22], ["Ge", -0.36, 2.15, 1.31], ["Ge", 1.78, 3.04, -1.09], ["Ge", 3.39, -0.51, 1.42], ["S", -1.16, 0.74, -3.5], ["S", -2.69, 2.04, 1.68], ["Ge", 0.92, -3.41, 1.41], ["Ge", -2.78, -2.53, -1.03], ["Ge", 2.96, -2.54, -1.09], ["S", 0.28, 1.87, 3.66], ["S", 3.2, 1.94, 1.73], ["Ge", 0.38, -0.49, 4.1], ["S", -1.63, 3.52, -1.48]]}}}, "notes": {"on all the methods": ["Charges from +3 to −3 were calculated, in a supercell of 64 atoms whose images lie 11.5 Å apart. There, at one mean-value k-point, away from Γ, VASP relaxed 204 defect structures with PBEsol, and then, with r²SCAN+rVV10, the best at each charge that the defect held. A relaxation stops, often at its first step in the second functional, once it is predicted to gain under 4 meV more in the first or 8 meV in the second (16 after its first step), and that gain is counted. One that runs out of steps may have up to 50 meV left. The size correction (after Kumagai and Oba) uses a static permittivity of 17 to 21 by axis. Of the structures in PBEsol, 60 began from random distortions on the reported site, at charges of +1, 0, −1, −2 and −3, and ten of these came to no usable end. Where PBEsol left other forms near the best there, the lowest few were relaxed in r²SCAN+rVV10 too. Last, three in PBEsol began from the best structure of a nearby charge. That stage, with its finds carried to nearby charges, lowered the first supercell's own state by 0.05 eV at 0, 0.08 eV at −1 and 0.27 eV at −2. Afterwards the best structure on the reported site was relaxed again in r²SCAN+rVV10 with another net moment: 2 μB at −3. Such starting structures were picked by the spins that a hybrid or a second code had found in a first pass, by close d orbitals, or by the next charge's new spin. That gave a lower state, in the first supercell by 0.12 eV at −3 (from 0 to 2 μB). Each of three sites of Ge had its own search through the charges. The numbers here are for the site Ge4, on which the defect costs least in r²SCAN+rVV10, to within 0.05 eV, at a charge of 0. Of the four sites that Ge has, only three were calculated.", "The levels on the other sites are only for information, and are from r²SCAN+rVV10's energies in the first supercell, counted from HSE06's valence-band top. On Ge1 it costs 0.04 eV more in mid-gap, and has (0/−1) at 0.69 eV; (−1/−2) at 1.46 eV. On Ge3 it costs 0.13 eV more in mid-gap, and has (0/−1) at 0.71 eV.", "Only the nearest neighbours are listed, so longer bonds may be left out.", "An element's sites are numbered in the order in which the structure lists them.", "Every value leaves out spin–orbit coupling, which in r²SCAN+rVV10 hardly changes the host's gap.", "The host was relaxed with its symmetry kept. On a coarser k-mesh that both codes took, VASP's gap with the supercell's PAW files differs from our DFT code's in HSE06 by +0.005 eV (+0.3%), and in DD-RSH-CAM by +0.045 eV (+2.9%). The conduction-band bottom is set by our DFT code's gap, so depths below it from VASP's cells would change by as much against VASP's own.", "DD-RSH-CAM's share of exact exchange comes from the electronic permittivity in r²SCAN, and wasn't made self-consistent. Fitted to the screening in the random-phase approximation on r²SCAN's bands, its inverse range is 1.26 Å⁻¹.", "The search can still miss a lower structure. In 91 settled defects of a random sample, twelve further random starting structures at each charge that they held lowered the least energy at some Fermi level by over 0.1 eV in 11, in r²SCAN's first supercell. The median of those falls was 0.4 eV (17% of the gap), and the largest 1.9 eV. Counting unstable charges too, 27 of 424 states fell by over 0.1 eV. This record's values include no such further random structures.", "At a charge of 0, −1 and −2, the stage with random starts replaced the search's earlier state, for a gain of under 0.5 eV. That earlier state didn't go on to any larger supercell or hybrid, where it could be the lower. ", "To scale any error here, 0.1 eV is 6.2% of this crystal's gap in HSE06. The tests and other runs of ours that the methods' notes cite mostly used earlier builds of the programs."], "on r²SCAN+rVV10": ["Aligned by the mean electrostatic potential, HSE06's valence-band top lies 0.19 eV below r²SCAN+rVV10's, and its conduction-band bottom 0.19 eV above r²SCAN+rVV10's, whose gap is 1.24 eV with the supercell's settings. Unless it is said below, a deep level stays put while those edges move, so its depth changes by that edge's shift.", "With r²SCAN+rVV10, VASP also relaxed the states that are stable or nearly so in a larger supercell, of 144 atoms whose images lie 15.3 Å apart, and corrected them likewise. That changed their energies by +0.02 eV at 0, +0.01 eV at −1, −0.02 eV at −2 and −0.03 eV at −3. In that cell they and the perfect crystal were last relaxed with four k-points in place of one, which by itself changed their energies by up to 0.04 eV, except that a state with a trapped or a widely spread carrier kept one, and takes that change from a state without it. The results include those changes, while the structures and the relaxation that follows a capture are the first cell's. Any other charge takes the change of the nearest one that was repeated. Counting from the valence-band top, the first cell alone gave (0/−1) at 0.72 eV; (−1/−2) at 1.49 eV.", "No positive state was found to be stable in the gap (though the crossing (+1/0) lies only 0.46 eV inside the valence band).", "At a charge of 0, with three unpaired electrons and 87% of the atoms' spin on one Co, it has 3 S at 2.23 Å, where Ge had 3 S at 2.44 Å, and lies 0.6 Å off the site. At a charge of −1, with two unpaired electrons and 97% of the atoms' spin on one Co, it has 3 S at 2.23 to 2.27 Å, where Ge had 3 S at 2.44 Å, and lies 0.6 Å off the site. At a charge of −2, with one unpaired electron and 78% of the atoms' spin on one Co, it has 3 S at 2.23 to 2.46 Å and 2 Ge at 2.44 to 2.54 Å, where Ge had 3 S at 2.44 Å (of which 1 S is now 3.76 Å away), and lies 1.3 Å off the site.", "At a charge of +1 it or the atoms near it can rearrange, but the best such structure that was found misses being stable by 0.46 eV where it comes nearest: it has 4 S at 2.25 to 2.32 Å, where Ge had 3 S at 2.44 Å, and lies 0.8 Å off the site, and one S atom has moved 1.0 Å towards the defect's site.", "These energies put the crystal 27 meV per atom above its competing phases of other formulas, which is within the functional's error, so it is taken as level with them, which narrows the chemical potentials' range or fixes them.", "At a charge of 0 the defect can capture an electron from the conduction-band bottom, which frees 0.92 eV. The atoms then move, by 3.2 amu^½ Å in mass-weighted distance, and give 0.18 eV to phonons, so the emission peaks at 0.74 eV. Of that relaxation, 0.08 eV is the correction for the cell's size, mostly for the ions' polarisation beyond it. The motion and its forces are only those within the cell. By the forces that set off that motion, the phonons' mean energy is 23 meV, and so the Huang–Rhys factor is 7.8. That makes the band 0.15 eV wide at half its height in the cold, and 0.23 eV at 300 K. The two states' parabolas cross 0.76 eV up, which is the classical barrier to capture without light. Any error in HSE06's gap passes into these energies. Stiff modes rule the phonons' mean energy, so the Huang–Rhys factor is a lower bound. This isn't the light of a transition within Co's own d or f shells, which wasn't calculated. In our tests of an earlier version of this method in GaN, emission peaks were 0.15 to 0.9 eV too low, or 4 to 26% of its gap.", "Where Co has a partly filled d or f shell, its levels are less sure, since r²SCAN misplaces such a shell. The spin isn't settled, since in the first supercell, with three unpaired electrons the charge of −2 lies only about 0.01 eV higher than with one. That near the conduction-band bottom, and at so high a charge, (−1/−2) may not lie in the gap at all, given the error of the correction for the cell's size.", "At a charge of −3, where it isn't stable, the last carriers may be the band's own, which only so small a cell holds near the defect. The level (−1/−2) lies inside r²SCAN's own conduction band, and would leave the gap if it moved with that edge to HSE06's.", "The chemical potentials rest on energies at 0 K in r²SCAN+rVV10, by our DFT code, of the elements, the host and any competing phases, each relaxed within its symmetry and searched for lower magnetic states in small cells. Those phases were picked from lists of known and predicted crystals by earlier calculations and learned potentials' estimates, so one may have been missed. Unmeasured cells that seem to be only the host with a little of the guest weren't counted."], "on HSE06": ["Our DFT code then relaxed the perfect cell and nine of the defect's structures in HSE06, on the same lattice but without dispersion forces. The perfect cell's atoms moved by up to 0.02 Å, which gained 0.02 eV, and the defect's structures were given the same moves beforehand. The valence-band top and the gap of 1.64 eV are HSE06's by our DFT code for the crystal's own cell, whose atoms were relaxed likewise, but on a k-mesh and with its symmetry kept. That widened the gap by 0.02 eV.", "At each structure's end our DFT code searched for a lower electronic state, with the net spin free. The atoms were held in that search, so it can miss a state that is lower only once they have moved. At a charge of +1 it found a state 0.40 eV lower, with a net moment of 2.0 μB, which isn't counted, since a carrier is in a band or a wide orbital there, which gains too much by exchange with itself in so small a cell.", "At a charge of −2 the defect was also relaxed from the structure and spin that it has in DD-RSH-CAM, which gave no clearly lower state that it holds tightly.", "With r²SCAN+rVV10, VASP also relaxed the states that are stable or nearly so in a larger supercell, of 144 atoms whose images lie 15.3 Å apart, and corrected them likewise. That changed their energies by +0.02 eV at 0, +0.01 eV at −1, −0.02 eV at −2 and −0.03 eV at −3. In that cell they and the perfect crystal were last relaxed with four k-points in place of one, which by itself changed their energies by up to 0.04 eV, except that a state with a trapped or a widely spread carrier kept one, and takes that change from a state without it. HSE06 wasn't run in that cell, and its energies at those charges are given the same changes. Any other charge takes the change of the nearest one that was repeated.", "As the Fermi level rises through the gap, the defect's charge goes from 0 to −1. (0/−1) lies 0.95 eV above the valence-band top and 0.69 eV below the conduction-band bottom. No positive state was found to be stable in the gap.", "Counting from the valence-band top, the study from r²SCAN+rVV10's energies, in HSE06's gap of 1.62 eV on r²SCAN's structure, has (0/−1) at 0.70 eV; (−1/−2) at 1.46 eV.", "At a charge of 0, with three unpaired electrons and 87% of the atoms' spin on one Co, it has 3 S at 2.29 Å, where Ge had 3 S at 2.43 Å, and lies 0.5 Å off the site. At a charge of −1, with two unpaired electrons and 94% of the atoms' spin on one Co, it has 3 S at 2.27 to 2.31 Å, where Ge had 3 S at 2.43 Å, and lies 0.6 Å off the site.", "The defect's own relaxation in HSE06 gained 0.03 eV at +1, 0.06 eV at 0, 0.03 eV at −1, 0.03 eV at −2 and 0.06 eV at −3.", "At a charge of −1 the defect can capture a hole from the valence-band top, which frees 0.95 eV. The atoms then move, by 2.7 amu^½ Å in mass-weighted distance, and give 0.22 eV to phonons. Of that relaxation, 0.07 eV is the correction for the cell's size, mostly for the ions' polarisation beyond it. The motion and its forces are only those within the cell. By the forces that set off that motion, the phonons' mean energy is 25 meV. Any error in HSE06's gap passes into these energies. This isn't the light of a transition within Co's own d or f shells, which wasn't calculated. This hybrid's light, as it's calculated here, wasn't checked against measurement. In r²SCAN+rVV10 a larger supercell with four k-points makes the relaxation energy 56% lower. If the defect's level is nearly degenerate, those four can hide a real Jahn–Teller distortion, and that cell's value may itself be too low. Neither cell's value is known to be right. This capture's own is the first cell's, so it and the distance, Huang–Rhys factor, barrier and emission that go with it can't be trusted. The zero-phonon line doesn't depend on it.", "Where Co has a partly filled d or f shell, its levels are less sure, since its starting structures and spins come from semilocal functionals, and a hybrid too can misplace such a shell."], "on DD-RSH-CAM": ["Our DFT code then relaxed the perfect cell and nine of the defect's structures in DD-RSH-CAM, on the same lattice but without dispersion forces. The perfect cell's atoms moved by up to 0.01 Å, which gained 0.01 eV, and the defect's structures were given the same moves beforehand. The valence-band top and the gap of 1.57 eV are DD-RSH-CAM's by our DFT code for the crystal's own cell, whose atoms were relaxed likewise, but on a k-mesh and with its symmetry kept. That widened the gap by 0.01 eV. DD-RSH-CAM's share of exact exchange falls from 100% at short range to 9% at long range, which is the inverse of the crystal's electronic permittivity, and is half way between at 0.4 Å.", "At each structure's end our DFT code searched for a lower electronic state, with the net spin free. The atoms were held in that search, so it can miss a state that is lower only once they have moved. At a charge of +1 it found a state 2.31 eV lower, with a net moment of 2.0 μB, which isn't counted, since a carrier is in a band or a wide orbital there, which gains too much by exchange with itself in so small a cell. At a charge of −1 it found a state 0.17 eV lower, with a net moment of 2.0 μB, which isn't counted, since a carrier is in a band or a wide orbital there, which gains too much by exchange with itself in so small a cell. At a charge of −2 the state that counts is that search's, with three unpaired electrons, and lies 0.69 eV below the state with one unpaired electron from which the search began, which is part of its gain on relaxing. At a charge of −3 it found a state 0.19 eV lower, with a net moment of 2.0 μB, which isn't counted, since a carrier is in a band or a wide orbital there, which gains too much by exchange with itself in so small a cell.", "At a charge of −2 the defect was also relaxed from the structure and spin that it has in HSE06, which gave no clearly lower state that it holds tightly.", "With r²SCAN+rVV10, VASP also relaxed the states that are stable or nearly so in a larger supercell, of 144 atoms whose images lie 15.3 Å apart, and corrected them likewise. That changed their energies by +0.02 eV at 0, +0.01 eV at −1, −0.02 eV at −2 and −0.03 eV at −3. In that cell they and the perfect crystal were last relaxed with four k-points in place of one, which by itself changed their energies by up to 0.04 eV, except that a state with a trapped or a widely spread carrier kept one, and takes that change from a state without it. DD-RSH-CAM wasn't run in that cell, and its energies at those charges are given the same changes. Any other charge takes the change of the nearest one that was repeated.", "As the Fermi level rises through the gap, the defect's charge goes from 0 to −2. (0/−2) lies 1.47 eV above the valence-band top and 0.10 eV below the conduction-band bottom. It takes more than one electron at once (negative U), and there the charge −1 lies 0.45 eV higher. No positive state was found to be stable in the gap.", "Counting from the valence-band top, the study from r²SCAN+rVV10's energies, in HSE06's gap of 1.6 eV, has (0/−1) at 0.70 eV; (−1/−2) at 1.46 eV. That puts (0/−1) 0.92 eV and (−1/−2) 0.15 eV below HSE06's conduction-band bottom.", "At a charge of 0, with three unpaired electrons and 94% of the atoms' spin on one Co, it has 3 S at 2.34 Å, where Ge had 3 S at 2.44 Å, and lies 0.4 Å off the site. At a charge of −2, with three unpaired electrons and 93% of the atoms' spin on one Co, it has 3 S at 2.43 to 2.52 Å and 2 Ge at 2.74 to 2.78 Å, where Ge had 3 S at 2.44 Å (of which 1 S is now 3.14 Å away), and lies 1.0 Å off the site.", "The defect's own relaxation in DD-RSH-CAM gained 0.05 eV at +1, 0.21 eV at 0, 0.09 eV at −1, 1.02 eV at −2 and 0.21 eV at −3.", "The following capture's numbers are only for information, and aren't settled, since one of its two states isn't counted as stable. At a charge of −2 the defect can capture a hole from the valence-band top, which frees 1.02 eV. The atoms then move, by 13.1 amu^½ Å in mass-weighted distance, and give 0.05 eV to phonons, so the emission peaks at 0.97 eV. Of that relaxation, 0.03 eV is the correction for the cell's size, mostly for the ions' polarisation beyond it. The motion and its forces are only those within the cell. They relax too little within the cell for the phonons' energy to be told from noise, but by a classical estimate the band is 0.12 eV wide at half its height at 300 K. As it came, that energy is 67 meV, for a Huang–Rhys factor of 0.7, which is only for information. The two states' parabolas cross 4.8 eV up, which is the classical barrier to capture without light. Any error in DD-RSH-CAM's gap passes into these energies. This capture is at the level (−1/−2), 1.02 eV above the valence-band top and 0.55 eV below the conduction-band bottom. That isn't among the levels above, since the state at a charge of −1 misses being stable by 0.45 eV where it comes nearest. In that state, with two unpaired electrons and 97% of the atoms' spin on one Co, it has 3 S at 2.32 to 2.35 Å, where Ge had 3 S at 2.44 Å, and lies 0.5 Å off the site.", "Where Co has a partly filled d or f shell, its levels are less sure, since its starting structures and spins come from semilocal functionals, and a hybrid too can misplace such a shell. That near the conduction-band bottom, and at so high a charge, (0/−2) may not lie in the gap at all, given the error of the correction for the cell's size."]}, "run_times": ["HSE06 single point, with a search for lower states, in our DFT code, 2 runs (64 atoms): 626 to 663 s each on 8 vCPUs (Intel Xeon).", "HSE06 relaxation, with a search for lower states, in our DFT code, 10 runs (64 atoms): 269 to 8,658 s each on 8 vCPUs (AMD EPYC, Intel Xeon).", "HSE06 band edges of the host in our DFT code, 2 runs (16 atoms): 74 to 84 s each on 16 vCPUs (Intel Xeon).", "HSE06 relaxation of the host's own cell in our DFT code (16 atoms): 64 s on 8 vCPUs (Intel Xeon).", "DD-RSH-CAM single point, with a search for lower states, in our DFT code, 2 runs (64 atoms): 803 to 3,153 s each on 8 vCPUs (Intel Xeon).", "DD-RSH-CAM relaxation, with a search for lower states, in our DFT code, 11 runs (64 atoms): 260 to 17,364 s each on 8 vCPUs (AMD EPYC, Intel Xeon).", "DD-RSH-CAM band edges of the host in our DFT code, 2 runs (16 atoms): 119 to 123 s each on 16 vCPUs (Intel Xeon).", "DD-RSH-CAM relaxation of the host's own cell in our DFT code (16 atoms): 215 s on 8 vCPUs (Intel Xeon).", "HSE06 single point of a reference in our DFT code, 2 runs (2 atoms): 22 to 239 s each on 8 vCPUs (AMD EPYC).", "r²SCAN+rVV10 single point, with a search for lower states, in our DFT code, 4 runs (64 atoms): 67 to 204 s each on 8 vCPUs (AMD EPYC, Intel Xeon).", "r²SCAN+rVV10 single point of a reference in our DFT code, 2 runs (2 atoms): 6 to 22 s each on 8 vCPUs (AMD EPYC, Intel Xeon)."]}